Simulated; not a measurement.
{"formula": "Mg2ZnTeO6", "space_group": "R3", "property": "Seebeck coefficient against doping and temperature", "of": {"carriers": "electrons"}, "method": {"name": "Boltzmann equation at a constant relaxation time, on r²SCAN's bands with spin–orbit coupling", "program": "The DFT code and BoltzTraP2 26.3.1", "known_error": "In our only tests with gaps over 1 eV in r²SCAN, on three oxides and TiCoSb, whose gaps reach 2.2 eV, it fell short of all 14 measured coefficients, typically by a third."}, "notes": ["BoltzTraP2 interpolated the bands from 159 k-points that symmetry leaves distinct, and misses further points near the edges by about 1 meV.", "Each mass is that of one parabolic band with as many electrons and the same conductivity or Seebeck coefficient.", "The values without an axis are for grains of all orientations side by side.", "While one sign of carrier conducts, the coefficient depends on how the relaxation time changes with energy, and not on its length. The second set of values has scattering in proportion to the density of states, which in doped crystals missed measurements by more, nearly always falling short, and sometimes had the wrong sign.", "The highest power factor is sought among the dopings of 10¹⁷ to 10²¹ per cm³ that give the coefficient the carriers' own sign, and leave the Fermi level within 0.5 eV of the gap.", "Doping only moves the Fermi level in the static crystal's bands, which is crude at 10²¹ per cm³. Phonon drag and polarons are left out, and whether the crystal can be so doped or so heated isn't calculated.", "The remaining notes are on the crystal's structure and ground state.", "The gap in r²SCAN is typically 20 to 30% too narrow, by our tests."], "caution": "Some of these results are doubtful; see the notes after them.", "structure": {"cell": {"a": 5.161, "c": 13.894}, "sites": [["Mg", "3a", 0, 0, 0], ["Mg", "3a", 0, 0, 0.49], ["Zn", "3a", 0, 0, 0.2162], ["Te", "3a", 0, 0, 0.6953], ["O", "9b", 0.001, 0.7099, 0.6043], ["O", "9b", 0.0299, 0.3351, 0.7639]], "relaxed_in": "r²SCAN", "starting_structure": "a calculated one from the Alexandria database"}, "values": {"net_doping_per_cm3": [1e+18, 1e+19, 1e+20, 1e+21], "seebeck_coefficient_microvolt_per_K": {"300 K": [-370, -183, -54, null], "600 K": [-461, -267, -103, null], "900 K": [-515, -319, -142, null]}, "seebeck_coefficient_with_scattering_by_density_of_states_microvolt_per_K": {"300 K": [-319, -140, -31, null], "600 K": [-409, -217, -64, null], "900 K": [-461, -266, -95, null]}, "seebeck_coefficient_by_axis_microvolt_per_K": {"a": {"300 K": [-370, -183, -54, null], "600 K": [-460, -266, -102, null], "900 K": [-515, -319, -141, null]}, "c": {"300 K": [-370, -183, -55, null], "600 K": [-461, -267, -103, null], "900 K": [-516, -320, -143, null]}}, "conductivity_over_relaxation_time_1e18_per_ohm_m_s": {"300 K": [0.072, 0.71, 6.5, null], "600 K": [0.069, 0.68, 6.3, null], "900 K": [0.065, 0.65, 6.1, null]}, "conductivity_over_relaxation_time_by_axis_1e18_per_ohm_m_s": {"a": {"300 K": [0.069, 0.69, 6.3, null], "600 K": [0.066, 0.66, 6.1, null], "900 K": [0.063, 0.63, 5.9, null]}, "c": {"300 K": [0.076, 0.76, 6.9, null], "600 K": [0.073, 0.73, 6.8, null], "900 K": [0.07, 0.7, 6.6, null]}}, "fermi_level_above_the_conduction_band_bottom_eV": {"300 K": [-0.04, 0.03, 0.19, null], "600 K": [-0.15, -0.02, 0.18, null], "900 K": [-0.27, -0.09, 0.16, null]}, "conductivity_mass_in_electron_masses": {"300 K": [0.39, 0.4, 0.43, null], "600 K": [0.41, 0.41, 0.45, null], "900 K": [0.43, 0.43, 0.46, null]}, "seebeck_mass_in_electron_masses": {"300 K": [0.38, 0.38, 0.4, null], "600 K": [0.39, 0.39, 0.4, null], "900 K": [0.39, 0.4, 0.41, null]}, "highest_power_factor_over_relaxation_time_1e10_W_per_m_K2_s": {"300 K": 2.5, "600 K": 6.9, "900 K": 12}, "doping_at_that_power_factor_per_cm3": {"300 K": 2e+19, "600 K": 6e+19, "900 K": 1e+20}, "seebeck_coefficient_at_that_power_factor_microvolt_per_K": {"300 K": -134, "600 K": -135, "900 K": -137}, "gap_of_these_bands_eV": 2.99}, "ground_state": {"method": "r²SCAN", "program": "dft", "energy_above_hull_meV_per_atom": 25, "magnetic_order": "none"}, "notes_on_the_results": {"notes": ["The bands have a gap of 2.99 eV, against a gap of 2.99 eV without spin–orbit coupling.", "Within 0.3 eV of their bottom, the conduction bands have minima at Γ (one valley).", "A null Seebeck coefficient at one doping is where the Fermi level would lie over 0.5 eV beyond the gap, which wasn't calculated."]}, "run_times": {"this_property": ["r²SCAN+SOC single point with band energies, 3 runs (10 atoms, 98 k-points): from 6 s (bands at 28 k-points) to 9 s (bands at 60 k-points) on 16 vCPUs (AMD EPYC), summing to 23 s.", "BoltzTraP2, band interpolation and Boltzmann transport (10 atoms, 16 bands, 159 irreducible k-points): 10 s on 4 vCPUs (AMD EPYC).", "BoltzTraP2, band interpolation and search for valleys (10 atoms, 16 bands, 159 irreducible k-points): 4 s on 4 vCPUs (AMD EPYC).", "Together these used 7.1 vCPU-minutes."]}}